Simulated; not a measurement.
{"formula": "Cs2MgPuBr6", "space_group": "Fm-3m", "property": "magnetic ground state among collinear orders", "method": {"name": "r²SCAN+rVV10", "program": "dft", "known_error": "On compounds of Ce, Yb and the actinides in our tests, it told rightly whether a magnet has a net moment or is an antiferromagnet in 29 of 41, and gave moments to 30 of 43 that have no magnetic order."}, "notes": ["The moments are spins alone, and a site's is that within a sphere whose radius is about 0.4 of its atom's shortest bond.", "The values with spin–orbit coupling rest on a further run, with no atom moved and the spins started along c. All the others leave it out. A small change in an actinide's spin doesn't show that the coupling matters little.", "A partly filled 5f shell has several states in r²SCAN, and a calculation can end in one that is up to 0.1 eV per atom above the lowest, with another gap and another ranking of the magnetic orders. In our tests, r²SCAN put plutonium's dihalides, Pu₂Cl₅ and Pu₂Br₅ 50 to 150 meV per atom below mixtures of the metal and the trihalide. That is doubtful, since a study of the phase diagram of Pu and PuCl₃ found no lower chloride (Los Alamos report LADC-5728).", "The moments on plutonium are the spins alone, without the orbital moment, which opposes the spin and is usually as large or larger. The real moments on plutonium, and their order, may be quite different, or they may vanish. With five 5f electrons plutonium's real moment is about 1 μB at most, and with six it is zero, so a larger spin here doesn't mean a larger real moment.", "r²SCAN puts the filled 5f levels of plutonium too high and the empty ones too low, so the real gap may be much wider than r²SCAN's, as it was by 1.5 to 2 eV in our tests of three dioxides.", "With spin–orbit coupling a gap in r²SCAN+rVV10 is usually too narrow, so it needn't be nearer the real one than the gap without."], "caution": "Some of these results are doubtful; see the notes after them.", "structure": {"cell": {"a": 11.189}, "sites": [["Cs", "8c", 0.25, 0.25, 0.25], ["Mg", "4a", 0, 0, 0], ["Pu", "4b", 0.5, 0.5, 0.5], ["Br", "24e", 0.237, 0, 0]], "relaxed_in": "r²SCAN+rVV10", "starting_structure": "a calculated one from the Alexandria database"}, "values": {"magnetic_order": "ferromagnetic", "kind_of_order_is_decided_in_this_method": true, "net_moment_μB_per_formula_unit": 6.0, "magnetisation_T": 0.2, "site_moments_μB": {"Pu": 5.52}, "with_spin_orbit": {"sizes_of_spin_moments_μB": {"Pu": 5.34}, "net_spin_moment_μB_per_formula_unit": 5.86}, "without_it_on_the_same_k_points": {"sizes_of_spin_moments_μB": {"Pu": 5.52}, "net_spin_moment_μB_per_formula_unit": 6.0}, "list_of_orders_from_another_structure_or_filling": [{"order": "parallel spins", "energy_meV_per_magnetic_atom": 0}, {"order": "spins opposed in half of the Pu–Pu pairs at 7.91 Å", "energy_meV_per_magnetic_atom": 3.1}, {"order": "spins opposed in 2/3 of the Pu–Pu pairs at 7.91 Å", "energy_meV_per_magnetic_atom": 4.3}]}, "ground_state": {"method": "r²SCAN+rVV10", "program": "dft", "energy_above_hull_meV_per_atom": 28}, "notes_on_the_results": {"notes": ["By their coarse meshes of k-points, the list's energies can be several meV off.", "The runs in the list of orders had another structure, spin state or filling of the orbitals than the ground state, so their energies don't measure the coupling of its spins.", "This is the lowest state found from ten collinear starts. The list's distances and energies, per Pu, are from rougher runs with fewer k-points, on one structure close to the final one. With the two compared states relaxed and with the full k-points, the best other state lies 4.6 meV per Pu higher.", "Parallel spins gain 295 meV per Pu on leaving the crystal's symmetry, under which the electrons share a degenerate level's orbitals equally. That comes from filling some of those orbitals rather than others, together with the distortion, and mostly from the filling if the atoms hardly move.", "Spin–orbit coupling, which the search of orders leaves out, splits an f shell's levels by itself, so the real crystal may gain nothing by distorting."]}}